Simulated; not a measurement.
{"formula": "Y4AlSb", "space_group": "F-43m", "property": "Mössbauer parameters", "of": {"nucleus": "121Sb"}, "method": {"name": "r²SCAN", "program": "dft", "known_error": "In our tests its isomer shifts missed 16 measured ones by 0.5 mm/s on average, and its quadrupole couplings missed 83 measured ones of various elements, three of them Sb's, by 10% in the median."}, "notes": ["The parameters are for atoms at rest. Velocities are for the γ ray of 37.13 keV. The coupling is eQVzz, for the ground level's tabulated quadrupole moment Q of −543 mb (Stone, IAEA, INDC(NDS)-0833, 2021).", "The hyperfine field rests on the calculated magnetic order, leaves out its orbital and dipolar parts, and isn't given as a value. At Sb in Pd₂MnSb it was 15% too large (Phys. Rev. C 13, OSTI 7362589).", "The isomer shift is against InSb, from the density at the nucleus by a straight line that is fitted to the measured shifts of 16 sites. In our tests that line put InSb itself at +0.47 mm/s, and not at zero. How well it ranks similar crystals hasn't been tested.", "Spin–orbit coupling is left out, which can move the gradients at and beside Sb. In our tests it moved some heavy elements' by next to nothing, and Bi's in Bi₂Se₃ by over half.", "The gradients are those of the magnetic state, whose order, uneven filling of the orbitals or slight distortion can give a site a gradient or an asymmetry that the structure's symmetry forbids."], "caution": "The crystal's structure or ground state is in some doubt; see the notes after the results.", "structure": {"cell": {"a": 13.976}, "sites": [["Y", "16e", 0.1232, 0.1232, 0.1232], ["Y", "24f", 0.3125, 0, 0], ["Y", "24g", 0.5568, 0.25, 0.25], ["Al", "16e", 0.3418, 0.3418, 0.3418], ["Sb", "16e", 0.9002, 0.9002, 0.9002]], "relaxed_in": "r²SCAN", "starting_structure": "a calculated one from the Alexandria database"}, "values": {"sites": {"Sb": {"isomer_shift_mm_per_s": 1.52, "quadrupole_coupling_mm_per_s": 6.07, "Vzz_1e21_V_per_m2": -13.8, "asymmetry": 0, "Vzz_axis": "along ⟨111⟩", "contact_hyperfine_field_T": null}}}, "ground_state": {"method": "r²SCAN", "program": "dft", "energy_above_hull_meV_per_atom": 75, "magnetic_order": "ferromagnetic", "kind_of_order_is_decided_in_this_method": false}, "notes_on_the_results": {"notes": ["At Sb the calculation gives a contact hyperfine field of +0.3 T, counted as positive along the crystal's net spin moment.", "By Löwdin's projections, Sb's valence shell holds 1.49 s and 3.88 p electrons, of which the p orbital along the axis of Vzz holds 1.34 electrons, and the two across it 1.27 each on average. These counts move charge from anions to cations, so they compare only between sites with like neighbours, and to about 0.03 electron. In our tests an imbalance of under 0.2 electron followed the gradient poorly. In a few test crystals an s electron was worth about −19 mm/s of shift, and a p electron +1.", "The remaining notes are on the crystal's structure and ground state.", "The magnetic order is undecided, since the lowest states are too close to rank with confidence. DFT often gives a metal weak moments that the real one lacks, so this one's may not be real."]}, "run_times": {"this_property": ["r²SCAN single point with electric field gradients, 2 runs (24 atoms, spin-polarised): 67 s (5×5×5 k-mesh) and 1.9 min (7×7×7 k-mesh) on 16 vCPUs (Intel Xeon).", "r²SCAN single point (24 atoms, 128 k-points, spin-polarised): 60 s on 16 vCPUs (Intel Xeon).", "Together these used 64 vCPU-minutes."]}}